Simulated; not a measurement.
{"formula": "MnAuSn2", "space_group": "P-3m1", "property": "Mössbauer parameters", "of": {"nucleus": "119Sn"}, "method": {"name": "r²SCAN", "program": "dft", "known_error": "In our tests its isomer shifts missed 27 measured ones by 0.12 mm/s on average, and its splittings were typically a quarter off, and too large for tin(II)."}, "notes": ["The parameters are for atoms at rest. Velocities are for the γ ray of 23.87 keV. The splitting has the sign of eQVzz, for the excited level's tabulated quadrupole moment Q of −132 mb (Stone, IAEA, INDC(NDS)-0833, 2021).", "The hyperfine field rests on the calculated magnetic order, leaves out its orbital and dipolar parts, and isn't given as a value. At Sb in Pd₂MnSb it was 15% too large (Phys. Rev. C 13, OSTI 7362589).", "The isomer shift is against CaSnO₃ or SnO₂, from the density at the nucleus by a straight line that is fitted to the measured shifts of 27 sites. How well it ranks similar crystals hasn't been tested.", "Spin–orbit coupling is left out, which can move the gradients at and beside Au and Sn. In our tests it moved some heavy elements' by next to nothing, and Bi's in Bi₂Se₃ by over half.", "The gradients are those of the magnetic state, whose order, uneven filling of the orbitals or slight distortion can give a site a gradient or an asymmetry that the structure's symmetry forbids.", "The remaining notes are on the crystal's structure and ground state.", "r²SCAN puts grey tin, the reference for Sn, about 0.1 eV per atom too far below white tin, the metal (against the real difference in Mehl et al., arXiv:2010.07168). So a metal's formation energy can be about 0.1 eV too high for each Sn atom, as our fit to measured intermetallics also finds, with a wide scatter. That changes its energy above the hull only where elemental Sn is a competing phase.", "r²SCAN can give a metal moments that are too large, or that the real one lacks, and can choose the wrong order."], "values": {"sites": {"Sn": {"isomer_shift_mm_per_s": 2.12, "quadrupole_splitting_mm_per_s": -0.68, "Vzz_1e21_V_per_m2": 8.21, "asymmetry": 0, "Vzz_axis": "along c", "contact_hyperfine_field_T": null}}}, "structure": {"cell": {"a": 4.327, "c": 5.414}, "sites": [["Mn", "1a", 0, 0, 0], ["Au", "1b", 0, 0, 0.5], ["Sn", "2d", "1/3", "2/3", 0.2522]], "relaxed_in": "r²SCAN", "starting_structure": "a guess, made by putting other elements into another crystal's structure, and relaxing or resizing it with learned potentials"}, "ground_state": {"method": "r²SCAN", "program": "dft", "energy_above_hull_meV_per_atom": 84, "magnetic_order": "antiferromagnetic"}, "notes_on_the_results": {"notes": ["At Sn the calculation gives a contact hyperfine field of size 7.8 T.", "By Löwdin's projections, Sn's valence shell holds 1.65 s and 2.89 p electrons, of which the p orbital along the axis of Vzz holds 0.89 electrons, and the two across it 1.00 each on average. These counts move charge from anions to cations, so they compare only between sites with like neighbours, and to about 0.03 electron. In our tests an imbalance of under 0.2 electron followed the gradient poorly. In a few test crystals an s electron was worth about +3.6 mm/s of shift, and a p electron −0.4."]}, "run_times": {"this_property": ["r²SCAN single point with electric field gradients, 2 runs (8 atoms, spin-polarised): 13 s (1,125 k-points) and 35 s (2,888 k-points) on 16 vCPUs (AMD EPYC).", "r²SCAN single point (8 atoms, 1,458 k-points, spin-polarised): 39 s on 16 vCPUs (AMD EPYC).", "Together these used 23 vCPU-minutes."]}}